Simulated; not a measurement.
{"formula": "C2H3ClOS", "space_group": "Pnma", "property": "Bader charges", "method": {"name": "r²SCAN+rVV10, with Bader's analysis of the density", "program": "our DFT code", "known_error": "In our tests on over 100 crystals, our DFT code's and VASP's mean charges of an element differed by 0.01 e in the median, and by about 0.3 e at most, in perchlorates, where our DFT code's match a calculation with all the electrons."}, "notes": ["Sites are numbered by element in the order of the structure's list, and are given only where an element's atoms differ by 0.05 e or more.", "A Bader charge is not an oxidation state: in a salt it's usually smaller, and in an alloy it also counts how the atoms share the space.", "Our own script averages the atoms' charges, and gives any maximum of the density on a bond between two like atoms of a non-metal or metalloid to those atoms.", "The remaining notes are on the crystal's structure and ground state.", "In a crystal of molecules, the gap in r²SCAN+rVV10 was typically 35 to 45% narrower than by G₀W₀ in our tests."], "values": {"mean_charges_e": {"C": 0.44, "H": 0.09, "O": -1.18, "S": 0.26, "Cl": -0.24}, "charges_of_unlike_sites_e": {"C1": 1.02, "C2": -0.14}, "mean_basin_volumes_Å3": {"C": 8.6, "H": 6.2, "O": 17.1, "S": 25.2, "Cl": 29.5}}, "structure": {"cell": {"a": 6.079, "b": 6.38, "c": 11.102}, "sites": [["C", "4c", 0.0724, 0.25, 0.0119], ["C", "4c", 0.4147, 0.25, 0.8583], ["H", "4c", 0.0933, 0.25, 0.6478], ["H", "8d", 0.1522, 0.6093, 0.3168], ["O", "4c", 0.4543, 0.25, 0.5739], ["S", "4c", 0.356, 0.25, 0.0174], ["Cl", "4c", 0.46, 0.25, 0.3382]], "relaxed_in": "r²SCAN+rVV10", "starting_structure": "a measured one from the Crystallography Open Database"}, "ground_state": {"method": "r²SCAN+rVV10", "program": "our DFT code", "energy_above_hull_meV_per_atom": 214, "magnetic_order": "none"}, "notes_on_the_results": {"notes": ["The remaining notes are on the crystal's structure and ground state.", "Its volume ends 7% smaller than in the measured structure from which it began. The calculation leaves out thermal and zero-point expansion."]}, "run_times": {"this_property": ["Our DFT code, r²SCAN+rVV10 single point with Bader charges (32 atoms, 90 k-points): 19 s on 16 vCPUs (Intel Xeon)."]}}